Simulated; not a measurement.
{"formula": "LaIrIn", "space_group": "Pnma", "property": "plasma frequency and Fermi velocity", "method": {"name": "r²SCAN", "program": "The DFT code and BoltzTraP2 26.3.1", "known_error": "In our tests on 28 metals, its plasma frequencies missed the measured ones by 13% in the median and were mostly too high, most of all in the magnets Fe and FeSn, at 1.7 and 2.6 times the measured."}, "notes": ["BoltzTraP2 interpolated the bands from 6279 irreducible k-points. The sums over the Fermi surface are at 300 K, without spin–orbit coupling. The plasma frequency is Drude's, unscreened. All electrons are taken to have one mean free path λ, which isn't calculated. Correlations that make electrons heavier are left out."], "structure": {"cell": {"a": 7.317, "b": 4.422, "c": 8.59}, "sites": [["La", "4c", 0.039, 0.25, 0.1779], ["Ir", "4c", 0.2549, 0.25, 0.8746], ["In", "4c", 0.1378, 0.25, 0.5614]], "relaxed_in": "r²SCAN", "starting_structure": "a calculated one from the Alexandria database"}, "values": {"plasma_frequency_eV": 3.41, "rms_fermi_velocity_1e5_m_per_s": 4.14, "resistivity_times_mean_free_path_1e-16_ohm_m2": 18.5, "lowest_plasma_frequency_eV": 2.17, "highest_plasma_frequency_eV": 4.27, "resistivity_times_mean_free_path_along_best_axis_1e-16_ohm_m2": 12.1, "resistivity_times_mean_free_path_along_worst_axis_1e-16_ohm_m2": 41.9}, "ground_state": {"method": "r²SCAN", "program": "dft", "energy_above_hull_meV_per_atom": 0, "magnetic_order": "none"}, "notes_on_the_results": {"notes": ["The plasma frequency is 4.27 eV along b, 3.45 along a and 2.17 along c, with a root mean square of 3.41. On their own k-mesh, these sums have 0.60 states per eV and atom at the Fermi level.", "The resistivity times λ is 12.1 × 10⁻¹⁶ Ω m² along b, 18.0 along a and 41.9 along c, with a harmonic mean of 18.5."]}, "run_times": {"this_property": ["r²SCAN single point with band energies, 16 runs (12 atoms, 168 k-points): from 8 s (bands at 60 k-points) to 55 s (bands at 1,255 k-points) on 16 vCPUs, summing to 9.4 min.", "BoltzTraP2, band interpolation and Boltzmann transport, 5 runs (12 atoms, 8 bands): from 3 s (140 irreducible k-points) to 32 s (2,280 irreducible k-points) on 4 vCPUs (AMD EPYC), summing to 49 s.", "BoltzTraP2, band interpolation and Boltzmann transport (12 atoms, 8 bands, 6,279 irreducible k-points): 2.6 min on 32 vCPUs (AMD EPYC).", "Together these used 4.0 vCPU-hours."]}}